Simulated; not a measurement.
{"formula": "BaInAlTe4", "space_group": "P4/nbm", "property": "vacancy", "of": {"defect": "Al vacancy", "charge": 0}, "method": {"name": "r²SCAN+rVV10 supercell, relaxed in a fixed cell", "program": "dft", "known_error": "In 25 pure metals the vacancy's energy was 0.3 eV from the measured one on average and up to 1.1 eV off, and five vacancies other than O's in compounds with a gap were 0.2 to 1.1 eV too low; no alloy or metallic compound was checked, and of magnetic compounds only two oxides, whose O vacancies were 0.3 and 0.9 eV too high."}, "notes": ["It is in a supercell of 84 atoms that repeats every 12.2 Å.", "In the compound the chemical potential of Al is at most its element's, and wherever it is lower, the vacancy costs less by as much.", "Only the neutral defect was calculated, though in a crystal with a gap a charged one may cost less.", "The values leave out spin–orbit coupling.", "The remaining notes are on the crystal's structure and ground state.", "The gap in r²SCAN+rVV10 is typically 20 to 30% too narrow, by our tests.", "With spin–orbit coupling a gap in r²SCAN+rVV10 is usually too narrow, so it needn't be nearer the real one than the gap without."], "values": {"formation_energy_with_its_atom_put_in_its_element_eV": 3.64, "the_same_with_no_atom_moved_eV": 4.1, "element_as": "fcc Al (space group Fm-3m)", "change_of_net_moment_muB": 1.0}, "structure": {"origin_choice": 2, "cell": {"a": 8.606, "c": 7.01}, "sites": [["Ba", "2a", 0.25, 0.25, 0], ["In", "2d", 0.75, 0.25, 0.5], ["Al", "2c", 0.75, 0.25, 0], ["Te", "8m", 0.0786, 0.9214, 0.2345]], "relaxed_in": "r²SCAN+rVV10", "starting_structure": "a calculated one, made by putting other elements into a structure from the Materials Project or the Crystallography Open Database and relaxing it with the learned potential PET-OMat"}, "ground_state": {"method": "r²SCAN+rVV10", "program": "dft", "energy_above_hull_meV_per_atom": 3, "magnetic_order": "none"}, "notes_on_the_results": {"notes": ["Relaxing moves the nearest atoms: 4 Te by between 0.84 Å inwards and 0.61 Å outwards. The only distance that shortens by 0.4 Å or more, to under 3.6 Å, is Te–Te, from 4.42 to 2.80 Å.", "The crystal's gap in r²SCAN+rVV10 is 1.30 eV, and the vacancy leaves 1.0 empty states in it, about 0.4 eV above the valence band. Its filled levels lie up to about 0.3 eV above the valence band.", "A learned potential (PET-OMat) gave DFT its first guess. It also pushed the atoms around this vacancy to look for other minima, and the lowest that it reached in that way led DFT to the form that counts. Such a search can miss a still lower one. Three further starting structures for DFT had a new bond between two of the vacancy's anions, or one anion moved into the empty site. Those gave no clearly lower form. Also relaxed: the same site from a starting structure with bonded anions, 0.08 eV higher (its largest move is Te's 0.80 Å, its shortest new contact is Te–Te at 2.83 Å and its highest filled level lies about 0.3 eV above the valence band); the same site from its first guess, 0.41 eV higher (its largest move is Te's 0.14 Å)."]}, "run_times": {"this_property": ["The learned potential PET-OMat, relaxations of a supercell with a vacancy (83 atoms, 1 defect position): 69 s on 16 vCPUs (AMD EPYC).", "r²SCAN+rVV10 relaxation in a fixed cell, 3 runs (83 atoms, 4 k-points): from 5 s (5 steps) to 7 s (spin-polarised, 5 steps) on one H100 GPU, summing to 19 s.", "r²SCAN+rVV10 relaxation in a fixed cell (83 atoms, 4 k-points, 4 steps): 2.8 min on 4 vCPUs (Intel Xeon 6975P-C).", "r²SCAN+rVV10 relaxation in a fixed cell, 7 runs (4 k-points): from 65 s (84 atoms, 7 steps) to 3.6 min (83 atoms, 15 steps) on 16 vCPUs, summing to 13 min.", "r²SCAN+rVV10 single point, 13 runs (83 atoms, spin-polarised): from 30 s (4 k-points) to 3.8 min (8 k-points) on 16 vCPUs, summing to 23 min.", "r²SCAN+rVV10 single point, 2 runs (83 atoms, 4 k-points, spin-polarised): 5 s each on one H100 GPU.", "r²SCAN+rVV10 single point, 2 runs (14 atoms): 12 s (24 k-points) and 14 s (48 k-points) on 4 vCPUs (Intel Xeon 6975P-C).", "Together these used 10 vCPU-hours and 29 s of an H100.", "Its runs, timed or not, include those on the perfect crystal, but not any shared ones behind its element's energy."]}}